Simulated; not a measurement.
{"formula": "Nb8Ru", "space_group": "I4/mmm", "property": "surface energy and work function", "of": {"face": "(1 1 0)", "terminations": ["Nb2Ru, with 3 Nb at 2.28 Å beneath it as cut", "3 Nb, with 3 Nb at 2.37 Å beneath it as cut"]}, "method": {"name": "r²SCAN on a slab", "program": "dft", "known_error": "In our r²SCAN tests, work functions were 0.2 eV too low on average and up to 0.7 (37 faces of 16 crystals), and five elements' mean surface energies within 21% of measurement; compounds' are untested."}, "notes": ["The surface stress is rough: in our test on one face of a metal, it went from 0.8 to 1.9 N/m with the mesh and the thickness.", "The cut breaks 35.3 Nb–Nb (2.81 to 3.30 Å) and 17.7 Nb–Ru (2.78 to 3.24 Å) bonds per nm², for the two new faces together.", "The slab's two sides differ, so its energy and stress are their means, and any pair of numbers is in the order of the terminations.", "The slab is bare and stoichiometric. A learned potential (PET-OMat) chose its cut and starting positions, from which r²SCAN relaxed it, with its middle held. A reconstruction may have been missed, and no other thickness was tried."], "structure": {"cell": {"a": 9.788, "c": 3.273}, "sites": [["Nb", "8h", 0.3374, 0.3374, 0], ["Nb", "8i", 0.3309, 0, 0], ["Ru", "2a", 0, 0, 0]], "relaxed_in": "r²SCAN", "starting_structure": "a calculated one from the Open Quantum Materials Database", "slab": {"atoms": 18, "thickness_A": 13.8, "surface_cell": {"a": 3.27, "b": 7.11, "gamma": 76.7}}}, "values": {"mean_surface_energy_J_per_m2": 2.34, "work_function_eV": [4.3, 4.67], "mean_tensile_surface_stress_averaged_over_directions_N_per_m": 3.2, "outer_atoms_move_out_from_slab_middle_A": [{"Nb": -0.02, "Ru": -0.2}, {"Nb": -0.08}]}, "ground_state": {"method": "r²SCAN", "program": "dft", "energy_above_hull_meV_per_atom": 0, "magnetic_order": "none"}, "run_times": {"this_property": ["The learned potential PET-OMat, first guess at the structure, which DFT may not use (9 atoms): 8 s on 4 vCPUs (AMD EPYC).", "The learned potential PET-OMat, screening and relaxations of candidate slabs, 3 runs (at most 112 atoms): from 36 s (1 face) to 2.2 min (11 faces) on 16 vCPUs (AMD EPYC), summing to 3.5 min.", "r²SCAN relaxation in a fixed cell, 4 runs (cell with vacuum): from 58 s (27 atoms, 48 k-points, 7 steps) to 2.7 min (72 atoms, 16 k-points, 7 steps) on 16 vCPUs (Intel Xeon), summing to 6.0 min.", "r²SCAN single point, 6 runs: from 20 s (27 atoms, 102 k-points, cell with vacuum) to 2.3 min (72 atoms, 36 k-points, cell with vacuum) on 16 vCPUs, summing to 6.2 min.", "r²SCAN single point, 2 runs (9 atoms): 91 s (1,344 k-points) and 3.5 min (1,360 k-points) on 4 vCPUs (Intel Xeon).", "Together these used 4.5 vCPU-hours.", "These runs were for 4 cuts of its faces together."]}}